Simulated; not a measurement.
{"molecule": "BeBr", "what": "The cross section and rate for the ionisation of beryllium monobromide by electrons, with its polarisability, in the gas", "formula": "BeBr", "about": "Each species is calculated as one molecule in vacuum, in its lowest form found. Molecules are chosen to fill series, and some have never been made.", "series": ["The ions of MBr, in the gas", "The ions of BeX, in the gas"], "method": {"structure": "The lowest form found of the neutral, a doublet, from starts that the learned potential OrbMol-v2 proposed. It was relaxed in ωB97X-D3(BJ), in PySCF.", "cross_section": "The binary-encounter-Bethe (BEB) model of Kim and Rudd (Phys. Rev. A 50, 3954), a formula with no fitted constant, on the binding and kinetic energies of Hartree–Fock orbitals from PySCF 2.15.1. Those are in def2-TZVP. The level with the largest share (99%) of the orbital that ωB97X-D3(BJ)'s ion lacks is moved to ωB97M-V's vertical ionisation energy, as is any that lies above that, and the others keep Hartree–Fock's energies, which are often too deep. The rates depend strongly on those levels, so they're rougher than the peak. It's the total over all the ions that a collision gives, but leaves out excitation followed by autoionisation. Orbitals of like energies are listed together. Atoms beyond Ne have that basis uncontracted, and SBKJC core potentials, after Huo and Kim (Chem. Phys. Lett. 319, 576). Ionisation from those cores is left out.", "on_G₀W₀'s_levels": "The same sum, on ωB97X-D3(BJ)'s orbitals in that basis, with their binding energies from PySCF's G₀W₀ (density-fitted, by analytic continuation), and with no level moved. Each estimates a band of the photoelectron spectrum, without spin–orbit coupling, though beyond about 20 eV a real band often breaks up into satellites. Levels that DFT puts deeper than 40 eV only keep DFT's energies, and are marked so. A level's make-up is Löwdin's, in the free atoms' orbitals. Each spin has levels of its own, which only roughly stand for the ion's multiplets.", "dipole_and_polarisability": "ωB97M-V without its VV10 term, in PySCF, with all electrons in x2c-TZVPPall and diffuse functions. The polarisability is the electronic part alone, from the dipole in small static fields."}, "checks_against_measurements": ["On 13 measured peak cross sections of main-group molecules (etchants, CO2 and halides of Si, Ga, Ge and Sn), BEB on Hartree–Fock's levels is off by a mean of 1.54 Å² (20.6%), and it misses the limits that were set beforehand (20% in values, 50% in their differences, and 85% of those with the right sign). Its mean signed error is -9.8%, and its largest is 3.71 Å². Its differences between related molecules are 38% off, and 10 of the 11 that are clearly not zero have the right sign. On those 13, BEB on G₀W₀'s levels is off by 22.7%, and misses the limits too. On 7 more (alcohols, oxides of nitrogen and C2H2), which are too few to judge, the two are off by 12.5% and 20.6%, or 16.1% and 19.5% with a rough value for SiMe4.", "The rates, and the cross sections away from the peak, aren't checked.", "On 240 measured photoelectron bands up to 20 eV, of 50 small closed-shell molecules with no metal (matched in order), G₀W₀ is off by a mean of 0.24 eV (1.6%) and at most 1.0 eV, which passes the limit of 3% that was set beforehand. On 58 measured first bands of closed shells, many with heavy atoms, G₀W₀ is off by a mean of 0.15 eV (1.3%) and at most 0.5 eV, which passes the limit of 3% that was set beforehand. Radicals' aren't checked.", "On 16 measured polarisabilities (of hydrides, halides, three metallocenes and OsO4), ωB97M-V is off by a mean of 0.31 Å³ (3.6%), which passes the limit of 6% that was set beforehand, as do its trends. It had no case like this one, so this counts as unchecked."], "vertical_ionisation_energy_eV": {"ωB97M-V": 8.45, "PBE0-D3(BJ)": 8.72, "r²SCAN-D4": 8.71, "B2GP-PLYP-D3(BJ)": 8.63, "CCSD(T)": 8.62}, "Hartree–Fock_orbitals_[binding_eV,kinetic_eV,electrons]": [[9.1, 14.3, 1, "moved to the ionisation energy"], [11.6, 17.0, 4], [13.6, 19.4, 1], [14.0, 19.4, 1], [28.0, 13.5, 2], [129.4, 184.3, 2]], "BEB_cross_section_Å²": {"10 eV": 0.24, "12 eV": 0.616, "15 eV": 1.8, "20 eV": 3.5, "30 eV": 5.28, "50 eV": 6.29, "70 eV": 6.21, "100 eV": 5.69, "200 eV": 4.15, "500 eV": 2.29, "1000 eV": 1.35}, "its_peak": {"eV": 56, "Å²": 6.32}, "BEB_rate_coefficient_for_Maxwellian_electrons_m³_per_s": {"kT = 2 eV": {"value": 3.6e-16, "with_the_methods'_highest_and_lowest_ionisation_energies": [3.2e-16, 3.6e-16]}, "kT = 3 eV": {"value": 2.4e-15, "with_the_methods'_highest_and_lowest_ionisation_energies": [2.2e-15, 2.4e-15]}, "kT = 5 eV": {"value": 1.3e-14, "with_the_methods'_highest_and_lowest_ionisation_energies": [1.3e-14, 1.3e-14]}, "kT = 10 eV": {"value": 5.6e-14, "with_the_methods'_highest_and_lowest_ionisation_energies": [5.5e-14, 5.6e-14]}}, "on_G₀W₀'s_levels": {"G₀W₀_levels_[binding_eV,kinetic_eV,electrons,make-up]": [[8.8, 14.9, 1, "71% Be 2s"], [11.4, 17.1, 4, "98% Br 4p"], [13.2, 19.8, 1, "85% Br 4p"], [13.5, 19.8, 1, "81% Br 4p"], [24.2, 13.8, 2, "94% Br 4s"], [114.7, 184.0, 2, "100% Be 1s", "DFT's"]], "BEB_cross_section_Å²": {"10 eV": 0.172, "12 eV": 0.589, "15 eV": 1.83, "20 eV": 3.56, "30 eV": 5.44, "50 eV": 6.49, "70 eV": 6.41, "100 eV": 5.87, "200 eV": 4.28, "500 eV": 2.36, "1000 eV": 1.39}, "its_peak": {"eV": 56, "Å²": 6.52}, "BEB_rate_coefficient_for_Maxwellian_electrons_m³_per_s": {"kT = 2 eV": 3.3e-16, "kT = 3 eV": 2.3e-15, "kT = 5 eV": 1.3e-14, "kT = 10 eV": 5.8e-14}, "agreement": "Its first level, at 8.76 eV, is 4% above ωB97M-V's vertical ionisation energy. Its peak is 3% above that on Hartree–Fock's levels, and its rate at kT = 3 eV is 3% below theirs."}, "in_ωB97M-V": {"dipole_moment_D": 1.02, "mean_polarisability_Å³": 7.21}, "atoms_in_ωB97X-D3(BJ)_Å": "Be 0.000 0.000 0.000; Br -0.005 0.667 1.857", "run_times": ["ωB97X-D3(BJ) relaxations of a neutral species, with its vibrations, and its single points in four functionals and with spin–orbit coupling, and its ions at that structure, its Hartree–Fock orbitals and its dipole in small fields, in PySCF (2 atoms): 116 s on 4 vCPUs (AMD EPYC).", "ωB97X-D3(BJ) single points of a neutral and its cation, with the neutral's Hartree–Fock orbitals and G0W0 levels, in PySCF (2 atoms): 15 s on 4 vCPUs (AMD EPYC)."]}